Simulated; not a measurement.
{"material": "amorphous SiO₂/largely crystalline HfO₂ with an oxide layer of 75% Ti and 25% Ce", "family": "dipole layers between amorphous silica and largely crystalline hafnia", "design": {"dopant": "Ti", "codopant": "Ce", "share": 25}, "added_cations_1e14_per_cm2": {"Ce": 1.81, "Ti": 5.44}, "method": "Learned potentials made this structure. NEP89 quenched the two films, and PET-MAD relaxed them, and then, with every mass set to 25 u, melted the middle of the stack at 5000 K, held it at 3200 K for 4.5 ps, cooled it to 1400 K in 9 ps and then to 100 K, and relaxed it. r²SCAN at 500 eV (PAW, Γ point, dipole correction) then relaxed it for up to 12 steps, towards 0.12 eV/Å. Atoms tagged 0 stayed where the potentials put them, and those tagged 2 moved as one body. The undoped stacks' and crystalline oxides' values were calculated beforehand in the DFT code, with the same PAW files. A threshold shift is the vacuum step of a blank, which is the same stack with a layer of HfO₂, less this stack's.", "check_against_measurements": "This method missed its check: for six elements, differences between mean shifts were 0.32 V off, where 0.25 was allowed and predicting no change gives 0.44. That supports a large change's direction, and not its size. The other quantities are unchecked. No measured shift was compared for Ce. Measured with Ti alone, in other stacks: about +0.25 V for 1 nm of its oxide (Maeng et al., Applied Physics Letters 96, 082905, 2010).", "limits": "There is no silicon channel, gate metal or fixed charge, and the layer was put at the interface by hand. The potentials have no explicit long-range electrostatics. PET-MAD's energies favour large dipoles more than r²SCAN's do, so it probably exaggerates differences between layers. The slab's free faces can set its gap. The melt's height is fixed by an assumed volume for each oxide, which the added thickness mostly repeats.", "note": "This is one small glass. Its step scatters from glass to glass by 0.6 to 1.2 V, depending on the layer, so only the mean of many is a prediction. A state's shares are as the DFT code divides it among the atoms, and another division would give other shares.", "zero_of_the_shifts": "The blank only adds HfO₂ to HfO₂, which should shift nothing, yet its vacuum step lies 0.26 ± 0.05 V from that of the stack with no layer, for an unknown cause. So the zero of these shifts is unsure by about that much, and those from the blank were mostly more negative than the measured ones.", "threshold_shift_of_all_cells_V": {"mean": -0.278, "standard_error": 0.061, "cells": 122, "mean_from_the_stack_with_no_layer": -0.015}, "r2SCAN": {"vacuum_step_hafnia_less_silica_eV": -1.211, "slab_gap_eV": 1.872, "highest_filled_state_shares": {"O": 0.95, "Si": 0.0, "Hf": 0.04, "Ti": 0.0, "Ce": 0.0}, "lowest_empty_state_shares": {"O": 0.06, "Si": 0.0, "Hf": 0.01, "Ti": 0.0, "Ce": 0.93}, "threshold_shift_V": -0.172, "largest_force_left_eV_per_angstrom": 0.103, "dopants": {"Ce": {"effective_coordination_number": 6.46, "oxygen_bond_angstrom": 2.285, "share_of_its_oxygens_on_Si": 0.33, "share_of_its_oxygens_on_Hf": 0.6}, "Ti": {"effective_coordination_number": 4.25, "oxygen_bond_angstrom": 1.861, "share_of_its_oxygens_on_Si": 0.3, "share_of_its_oxygens_on_Hf": 0.61}}, "Si_O_Si_bridges": 43, "oxygens_on_one_Si": 10, "O_O_bonds": 0}, "structure_from_the_learned_potentials": {"cell_angstrom": [10.5, 10.5, 29.0], "elements": "O O O O O O O O Si O Si O O O Si O Si O O Si O Si O O Si Si Si O O O Si O O O Si O Si O O O Si O O O O O O O O Si Si Si Si O Si O O O O Si O O Si O Si O Si O O O Si Si Hf O O Hf Hf O O O O Hf O O O O O Hf O Hf O O O O Hf O O Hf O Hf O Hf O O O O O O Hf O O O O Hf Hf Hf O Hf O O Hf O O O Hf O Hf O O O Hf Hf O O Hf O Hf O O O Hf O Hf O O Ti O O O O O Ti Ce O Ti O O Ce O O Ti O Ti O O O O Ti", "tags": "001010101101101100101000000111100101010101101000101000101111001110101011212122221212212111121121211212122211222212112122112122122122112111121211111111111111111111111111", "positions_angstrom": [[5.346, 7.885, 5.581], [6.791, 5.822, 5.982], [10.046, 2.296, 14.56], [0.037, 2.566, 6.797], [7.498, 6.886, 12.034], [3.437, 4.273, 8.216], [1.156, 7.78, 15.602], [1.665, 0.792, 5.829], [3.794, 8.679, 11.347], [7.96, 9.298, 11.73], [1.586, 2.216, 6.591], [7.224, 4.815, 9.937], [0.002, 8.548, 11.214], [2.336, 8.826, 7.327], [6.768, 1.271, 9.27], [1.701, 3.677, 9.94], [7.77, 0.373, 6.43], [4.191, 5.452, 5.958], [7.675, 2.09, 10.398], [1.474, 7.513, 7.804], [5.686, 3.5, 11.569], [8.383, 5.905, 6.251], [7.542, 0.557, 8.025], [5.347, 9.317, 7.778], [9.937, 8.491, 6.041], [5.214, 8.133, 8.892], [2.143, 9.734, 5.966], [0.962, 5.934, 11.455], [5.285, 8.47, 12.026], [3.947, 8.164, 9.821], [9.486, 9.223, 12.292], [5.153, 6.782, 7.977], [8.458, 3.424, 8.116], [3.331, 3.739, 14.27], [2.932, 2.97, 9.031], [5.691, 0.416, 10.205], [5.375, 6.476, 6.38], [7.201, 7.224, 14.754], [8.534, 5.994, 7.876], [2.498, 7.888, 11.865], [9.028, 3.075, 6.618], [8.723, 5.193, 13.717], [9.84, 4.794, 9.882], [8.937, 9.77, 6.131], [9.746, 8.3, 13.631], [9.098, 7.178, 5.504], [3.725, 9.862, 5.525], [1.899, 6.135, 7.024], [5.915, 2.656, 8.917], [8.52, 4.809, 8.987], [6.794, 8.207, 11.398], [2.922, 4.879, 6.785], [5.168, 9.394, 6.149], [10.449, 7.977, 7.496], [9.712, 0.741, 14.418], [0.84, 8.941, 5.262], [6.567, 8.089, 9.803], [0.886, 4.654, 15.055], [9.712, 0.244, 12.859], [0.61, 4.47, 10.826], [6.382, 10.398, 5.716], [2.355, 1.893, 7.978], [1.206, 7.45, 10.974], [3.687, 2.151, 10.216], [6.593, 3.367, 10.274], [8.192, 1.866, 5.922], [4.393, 0.976, 11.082], [2.261, 3.598, 5.993], [1.509, 7.335, 9.395], [8.988, 4.465, 5.767], [10.411, 8.642, 15.073], [7.486, 6.199, 13.489], [3.872, 2.366, 23.313], [3.435, 3.875, 17.135], [2.584, 4.119, 23.683], [7.256, 9.039, 15.965], [1.207, 4.118, 22.213], [0.085, 9.368, 21.916], [7.865, 5.861, 21.722], [7.859, 9.363, 21.722], [9.582, 2.025, 18.625], [3.869, 9.366, 23.313], [0.217, 3.679, 12.205], [5.338, 5.867, 21.915], [5.023, 7.616, 23.734], [1.272, 5.714, 18.084], [2.611, 9.366, 21.73], [5.493, 4.121, 17.953], [5.62, 4.791, 15.994], [10.497, 4.082, 18.56], [9.193, 7.485, 19.763], [7.829, 7.614, 23.674], [7.143, 0.589, 19.997], [9.14, 4.131, 20.011], [1.206, 7.619, 22.215], [3.716, 10.331, 16.202], [2.578, 0.616, 23.684], [2.79, 9.328, 19.621], [9.214, 5.597, 17.944], [3.875, 5.866, 23.311], [1.183, 0.333, 20.123], [6.458, 4.117, 22.208], [4.682, 9.645, 18.725], [10.27, 7.618, 23.738], [5.025, 4.116, 23.735], [2.581, 7.619, 23.686], [4.066, 4.586, 19.428], [1.495, 4.112, 20.007], [9.118, 9.366, 23.306], [2.615, 5.87, 21.729], [0.087, 2.368, 21.917], [5.334, 9.368, 21.918], [6.369, 5.93, 18.234], [9.12, 2.367, 23.306], [3.057, 8.337, 16.103], [0.655, 0.653, 18.29], [5.021, 0.617, 23.737], [2.924, 2.864, 18.959], [7.828, 0.619, 23.67], [10.268, 0.617, 23.734], [7.951, 5.824, 19.585], [3.532, 9.024, 14.19], [7.831, 4.119, 23.683], [7.222, 8.536, 17.934], [6.451, 0.618, 22.205], [7.861, 2.375, 21.722], [8.06, 9.256, 19.623], [0.09, 5.869, 21.922], [10.272, 4.115, 23.736], [1.697, 9.242, 17.794], [1.204, 0.618, 22.213], [9.119, 5.865, 23.308], [5.203, 1.783, 15.54], [6.636, 4.054, 19.937], [6.454, 7.618, 22.204], [9.233, 8.36, 16.149], [2.717, 6.079, 19.568], [4.001, 7.629, 20.103], [1.429, 7.72, 20.0], [2.613, 2.364, 21.731], [5.363, 7.688, 18.524], [5.335, 2.368, 21.917], [7.864, 2.435, 19.566], [6.478, 0.228, 17.045], [3.371, 10.228, 11.22], [7.037, 1.794, 15.966], [5.963, 5.541, 13.565], [2.894, 0.841, 18.562], [6.126, 9.854, 14.469], [9.646, 9.784, 18.523], [0.324, 10.248, 15.143], [2.678, 4.661, 15.583], [10.496, 7.549, 18.036], [1.268, 2.624, 17.782], [4.712, 0.612, 17.582], [8.376, 0.417, 15.335], [4.658, 1.217, 12.714], [5.383, 3.275, 13.687], [5.328, 7.96, 16.323], [4.908, 2.216, 18.565], [5.4, 6.348, 15.225], [3.508, 6.357, 15.211], [10.156, 4.005, 13.891], [6.696, 7.634, 20.149], [7.299, 2.785, 14.489], [3.45, 7.137, 17.797], [7.198, 2.894, 17.514], [4.523, 10.494, 14.365]]}, "structure_after_r2SCAN": {"cell_angstrom": [10.5, 10.5, 29.0], "elements": "O O O O O O O O Si O Si O O O Si O Si O O Si O Si O O Si Si Si O O O Si O O O Si O Si O O O Si O O O O O O O O Si Si Si Si O Si O O O O Si O O Si O Si O Si O O O Si Si Hf O O Hf Hf O O O O Hf O O O O O Hf O Hf O O O O Hf O O Hf O Hf O Hf O O O O O O Hf O O O O Hf Hf Hf O Hf O O Hf O O O Hf O Hf O O O Hf Hf O O Hf O Hf O O O Hf O Hf O O Ti O O O O O Ti Ce O Ti O O Ce O O Ti O Ti O O O O Ti", "tags": "001010101101101100101000000111100101010101101000101000101111001110101011212122221212212111121121211212122211222212112122112122122122112111121211111111111111111111111111", "positions_angstrom": [[5.346, 7.885, 5.581], [6.791, 5.822, 5.982], [10.035, 2.262, 14.53], [0.037, 2.566, 6.797], [7.575, 6.906, 11.946], [3.437, 4.273, 8.216], [1.129, 7.714, 15.405], [1.665, 0.792, 5.829], [3.81, 8.637, 11.364], [7.981, 9.336, 11.631], [1.586, 2.216, 6.591], [7.19, 4.827, 9.885], [0.042, 8.554, 11.129], [2.336, 8.826, 7.327], [6.726, 1.277, 9.232], [1.704, 3.687, 9.93], [7.77, 0.373, 6.43], [4.191, 5.452, 5.958], [7.577, 2.121, 10.379], [1.474, 7.513, 7.804], [5.54, 3.57, 11.418], [8.383, 5.905, 6.251], [7.542, 0.557, 8.025], [5.347, 9.317, 7.778], [9.937, 8.491, 6.041], [5.214, 8.133, 8.892], [2.143, 9.734, 5.966], [0.944, 5.916, 11.46], [5.325, 8.428, 11.993], [3.955, 8.152, 9.826], [9.511, 9.25, 12.175], [5.153, 6.782, 7.977], [8.458, 3.424, 8.116], [3.288, 3.679, 14.125], [2.932, 2.97, 9.031], [5.658, 0.389, 10.132], [5.375, 6.476, 6.38], [7.188, 7.191, 14.634], [8.534, 5.994, 7.876], [2.514, 7.825, 11.851], [9.028, 3.075, 6.618], [8.744, 5.177, 13.638], [9.82, 4.784, 9.899], [8.937, 9.77, 6.131], [9.709, 8.315, 13.508], [9.098, 7.178, 5.504], [3.725, 9.862, 5.525], [1.899, 6.135, 7.024], [5.87, 2.647, 8.821], [8.52, 4.809, 8.987], [6.83, 8.217, 11.34], [2.922, 4.879, 6.785], [5.168, 9.394, 6.149], [10.449, 7.977, 7.496], [9.712, 0.714, 14.311], [0.84, 8.941, 5.262], [6.591, 8.094, 9.754], [0.87, 4.609, 15.016], [9.784, 0.262, 12.74], [0.605, 4.457, 10.819], [6.382, 10.398, 5.716], [2.355, 1.893, 7.978], [1.221, 7.419, 10.955], [3.655, 2.11, 10.193], [6.508, 3.397, 10.176], [8.192, 1.866, 5.922], [4.37, 0.928, 11.022], [2.261, 3.598, 5.993], [1.535, 7.286, 9.382], [8.988, 4.465, 5.767], [10.387, 8.608, 14.948], [7.518, 6.181, 13.38], [3.802, 2.215, 23.091], [3.378, 3.772, 16.987], [2.513, 3.968, 23.461], [7.232, 8.986, 15.81], [1.136, 3.967, 21.991], [0.014, 9.217, 21.695], [7.794, 5.71, 21.501], [7.788, 9.212, 21.5], [9.506, 1.898, 18.339], [3.798, 9.215, 23.092], [0.232, 3.622, 12.173], [5.267, 5.716, 21.694], [4.952, 7.465, 23.512], [1.225, 5.569, 17.871], [2.54, 9.215, 21.509], [5.406, 4.001, 17.756], [5.498, 4.715, 15.782], [10.449, 3.927, 18.33], [9.137, 7.345, 19.552], [7.758, 7.464, 23.453], [7.087, 0.456, 19.774], [9.092, 3.98, 19.779], [1.135, 7.468, 21.993], [3.744, 10.265, 16.097], [2.507, 0.465, 23.463], [2.739, 9.167, 19.425], [9.166, 5.47, 17.731], [3.804, 5.715, 23.089], [1.101, 0.191, 19.91], [6.387, 3.967, 21.986], [4.685, 9.497, 18.638], [10.199, 7.468, 23.516], [4.954, 3.966, 23.514], [2.51, 7.468, 23.465], [4.011, 4.438, 19.266], [1.42, 3.985, 19.807], [9.047, 9.215, 23.084], [2.544, 5.719, 21.508], [0.016, 2.218, 21.695], [5.263, 9.218, 21.696], [6.308, 5.792, 18.014], [9.049, 2.216, 23.085], [3.024, 8.293, 15.913], [0.6, 0.496, 18.074], [4.95, 0.467, 23.516], [2.875, 2.697, 18.882], [7.757, 0.468, 23.449], [10.197, 0.466, 23.513], [7.898, 5.679, 19.363], [3.469, 9.067, 14.032], [7.76, 3.969, 23.462], [7.16, 8.416, 17.736], [6.38, 0.467, 21.984], [7.791, 2.224, 21.501], [8.005, 9.122, 19.417], [0.019, 5.718, 21.7], [10.201, 3.965, 23.515], [1.648, 9.143, 17.586], [1.134, 0.467, 21.991], [9.048, 5.714, 23.087], [5.182, 1.765, 15.333], [6.586, 3.921, 19.725], [6.383, 7.467, 21.983], [9.211, 8.303, 16.011], [2.66, 5.932, 19.362], [3.951, 7.454, 19.911], [1.364, 7.571, 19.78], [2.542, 2.213, 21.509], [5.314, 7.541, 18.328], [5.264, 2.218, 21.696], [7.811, 2.3, 19.336], [6.448, 0.164, 16.876], [3.363, 10.181, 11.215], [6.993, 1.722, 15.772], [6.0, 5.518, 13.402], [2.906, 0.676, 18.472], [6.09, 9.824, 14.318], [9.584, 9.657, 18.337], [0.3, 10.214, 15.07], [2.69, 4.611, 15.452], [10.454, 7.397, 17.841], [1.272, 2.452, 17.662], [4.7, 0.464, 17.538], [8.342, 0.349, 15.146], [4.686, 1.215, 12.621], [5.374, 3.271, 13.54], [5.271, 7.893, 16.137], [4.876, 2.105, 18.423], [5.354, 6.303, 15.04], [3.482, 6.334, 14.991], [10.156, 3.968, 13.842], [6.644, 7.479, 19.932], [7.293, 2.749, 14.313], [3.37, 7.064, 17.604], [7.125, 2.82, 17.304], [4.509, 10.51, 14.258]]}, "run_times": ["melt and quench of 2 cells with the learned potential PET-MAD, 64 runs (168 atoms): 2,931 to 5,860 s each on 4 vCPUs (AMD EPYC).", "r²SCAN relaxation, 128 runs (168 atoms): 215 to 11,271 s each on 16 vCPUs (AMD EPYC, Intel Xeon).", "HSE06 single point, 4 runs (168 atoms): 455 to 694 s each on 16 vCPUs (AMD EPYC)."]}